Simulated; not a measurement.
{"formula": "BaMg2Ir2", "space_group": "I4/mmm", "property": "Bader charges", "method": {"name": "r²SCAN, with Bader's analysis of the density", "program": "our DFT code", "known_error": "In our tests on over 100 crystals, our DFT code's and VASP's mean charges of an element differed by 0.01 e in the median, and by about 0.3 e at most, in perchlorates, where our DFT code's match a calculation with all the electrons."}, "notes": ["A Bader charge is not an oxidation state: in a salt it's usually smaller, and in an alloy it also counts how the atoms share the space.", "Our own script averages the atoms' charges, and gives any maximum of the density on a bond between two like atoms of a non-metal or metalloid to those atoms.", "Electrons between the atoms, as in an electride, count as an atom's unless the density has a maximum there.", "The values leave out spin–orbit coupling."], "structure": {"cell": {"a": 4.478, "c": 11.041}, "sites": [["Ba", "2a", 0, 0, 0], ["Mg", "4d", 0, 0.5, 0.25], ["Ir", "4e", 0, 0, 0.3893]], "relaxed_in": "r²SCAN", "starting_structure": "a calculated one from the Open Quantum Materials Database"}, "values": {"mean_charges_e": {"Ba": 1.22, "Mg": 1.5, "Ir": -2.11}, "mean_basin_volumes_Å3": {"Ba": 25.0, "Mg": 6.7, "Ir": 36.2}}, "ground_state": {"method": "r²SCAN", "program": "our DFT code", "energy_above_hull_meV_per_atom": 72, "magnetic_order": "none"}, "notes_on_the_results": {"notes": ["The remaining notes are on the crystal's structure and ground state.", "Spin–orbit coupling takes the ground state's density of states at the Fermi level from 0.16 to 0.20 per eV per atom."]}, "run_times": {"this_property": ["Our DFT code, r²SCAN single point with Bader charges (5 atoms, 864 k-points): 13 s on 4 vCPUs (AMD EPYC)."]}}